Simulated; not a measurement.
{"formula": "ZrTi3Co2", "space_group": "Cmcm", "property": "a calculation that gave no result", "of": {"calculation": "magnetocrystalline anisotropy", "settings": {"functional": "r2SCAN", "self-consistent": false}}, "method": {"name": "magnetocrystalline anisotropy, for the crystal as relaxed in r²SCAN", "program": "dft"}, "notes": ["The remaining notes are on the crystal's structure and ground state.", "r²SCAN puts the magnetic metals Cr, Fe and Co too low in energy beside many of their compounds, so one that has been made can seem unstable, most of all where that element is among its competing phases."], "caution": "The crystal's structure or ground state is in some doubt; see the notes after the results.", "structure": {"cell": {"a": 8.908, "b": 8.003, "c": 5.264}, "sites": [["Zr", "4c", 0, 0.1094, 0.25], ["Ti", "4c", 0, 0.4618, 0.25], ["Ti", "8g", 0.17, 0.7677, 0.25], ["Co", "8e", 0.2616, 0, 0]], "relaxed_in": "r²SCAN", "starting_structure": "a calculated one from the Alexandria database"}, "ground_state": {"method": "r²SCAN", "program": "dft", "energy_above_hull_meV_per_atom": 100, "magnetic_order": "ferrimagnetic"}, "notes_on_the_results": {"notes": ["The anisotropy is not settled, since the spins' response to spin–orbit coupling could not be solved.", "The remaining notes are on the crystal's structure and ground state.", "DFT often gives a metal weak moments that the real one lacks, so this one's may not be real."]}, "run_times": {"this_calculation": ["r²SCAN single point with force-theorem magnetic anisotropy, stopped by an error (12 atoms, 250 k-points, spin-polarised): 62 s on 16 vCPUs (AMD EPYC)."]}}